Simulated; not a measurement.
{"formula": "SrZr(PO4)2", "space_group": "P-1", "property": "point defect", "of": {"defect": "N on O's site", "site": ["O", "2i", 0.192, 0.4175, 0.9663]}, "method": {"name": "r²SCAN supercell at one k-point, searched from several starting structures in PBEsol, relaxed in VASP, given its energies by single points in our DFT code, corrected for its size, and set against HSE06's band edges", "program": "VASP 6.6.1 for the supercells' structures, with our DFT code for their energies, our DFT code for the band edges and the permittivity, and pydefect 0.10.1 for the correction", "known_error": "Twenty-four acceptors' levels were 0.26 eV from measured ones on average, and mostly too deep; formation energies were 0.5 eV off for Schottky and Frenkel pairs, nearly all in halides, and a like calculation of neutral oxygen vacancies was 0.8 eV off. All those tests but the oxygen vacancies' had VASP's energies for the supercells, and not our DFT code's. The cells weren't relaxed again in our DFT code, which would usually change the energies only slightly. A capture's relaxation and emission peak are more sensitive to that."}, "notes": ["The remaining notes are on the crystal's structure and ground state.", "The gap in r²SCAN is typically 20 to 30% too narrow, by our tests."], "caution": "Some of these results are doubtful; see the notes after them.", "structure": {"cell": {"a": 5.143, "b": 7.753, "c": 7.911, "alpha": 92.6, "beta": 95.97, "gamma": 90.35}, "sites": [["Sr", "2i", 0.1988, 0.0241, 0.2705], ["Zr", "2i", 0.1614, 0.5268, 0.2224], ["P", "2i", 0.2847, 0.2492, 0.872], ["P", "2i", 0.2995, 0.7098, 0.6251], ["O", "2i", 0.0617, 0.6858, 0.7281], ["O", "2i", 0.0878, 0.2574, 0.7091], ["O", "2i", 0.192, 0.4175, 0.9663], ["O", "2i", 0.2387, 0.0872, 0.961], ["O", "2i", 0.2697, 0.5803, 0.4732], ["O", "2i", 0.3105, 0.8971, 0.5778], ["O", "2i", 0.4301, 0.7266, 0.1679], ["O", "2i", 0.4518, 0.3335, 0.2594]], "relaxed_in": "r²SCAN", "starting_structure": "a calculated one from the Materials Project"}, "values": {"host_band_gap_eV": 6.1, "stable_charges": null, "transition_levels": [{"charges": "+3/+2", "above_valence_band_eV": null, "below_conduction_band_eV": null}, {"charges": "+2/+1", "above_valence_band_eV": null, "below_conduction_band_eV": null}, {"charges": "+1/0", "above_valence_band_eV": null, "below_conduction_band_eV": null}, {"charges": "0/-1", "above_valence_band_eV": 2.13, "below_conduction_band_eV": 3.96}], "formation_energy_with_fermi_level_at_valence_band_top_eV": {"+3": null, "+2": null, "+1": null, "0": 2.6, "-1": 4.73}, "formation_energy_with_fermi_level_in_mid_gap_eV": 1.68, "growth_for_these_energies": {"favours_the_defect": "most", "chemical_potentials_from_elements_at_0_K_eV": {"N": -1.03, "O": -3.56}, "in_equilibrium_with": ["N₂ gas at 1000 K and 1 bar", "elemental P", "solid Sr₃(PO₄)₂ from the Materials Project", "solid SrZr₄(PO₄)₆ from the Materials Project", "solid ZrO₂ from the Materials Project"]}, "unpaired_electrons": {"+3": null, "+2": null, "+1": 0, "0": 1, "-1": 0}, "capture_of_a_carrier": {"charge_before": 0, "captures": "electron", "zero_phonon_line_eV": 3.96, "relaxation_energy_eV": null, "mean_phonon_energy_meV": null, "huang_rhys_factor": null, "classical_barrier_to_nonradiative_capture_eV": null, "emission_peak_if_radiative_eV": null, "emission_width_at_300_K_eV": null}}, "ground_state": {"method": "r²SCAN", "program": "our DFT code", "energy_above_hull_meV_per_atom": 5, "magnetic_order": "none"}, "notes_on_the_results": {"notes": ["Charges from +3 to −1 were calculated, in a supercell of 96 atoms whose images lie 10.8 Å apart. There, at one mean-value k-point, away from Γ, VASP relaxed 19 defect structures with PBEsol, and then, with r²SCAN, the best at each charge that the defect held. A relaxation stops, often at its first step in the second functional, once it is predicted to gain under 4 meV more in the first or 8 meV in the second, and that gain is counted. One that runs out of steps may have up to 50 meV left. The size correction (after Kumagai and Oba) uses a static permittivity of 8.6 to 11.8 by axis. Of three sites it is on the one that is lowest at a charge of −1, by 0.41 and 1.01 eV in PBEsol. Its other charges were started only there, and on another site its levels may differ. Of the eight sites that O has, only three were calculated.", "Aligned by the mean electrostatic potential, HSE06's valence-band top lies 0.82 eV below r²SCAN's, and its conduction-band bottom 0.43 eV above r²SCAN's, whose gap is 4.85 eV with the supercell's settings. Unless it is said below, a deep level stays put while those edges move, so its depth changes by that edge's shift.", "The formation energies and levels are from single points in our DFT code with r²SCAN, at the same k-point, on the structures that VASP relaxed: the perfect cell's and the defect's at charges of +3, +2, +1, 0 and −1. The elements' energies are our DFT code's too, as the chemical potentials are. The structures, the spins, the orbitals that decide which states count and the relaxation that follows a capture are VASP's. So are r²SCAN's own gap and band edges above, and the energy by which the perfect crystal traps a carrier, which therefore compares only roughly with the energies here.", "At a charge of −1, it has 1 P at 1.59 Å and 2 Zr at 2.08 to 2.18 Å, where O had 1 P at 1.57 Å and 2 Zr at 2.18 to 2.29 Å. At a charge of 0, with one unpaired electron and 68% of the atoms' spin on one N, it has 1 P at 1.63 Å and 2 Zr at 2.23 to 2.31 Å, where O had 1 P at 1.57 Å and 2 Zr at 2.18 to 2.29 Å. At a charge of +2, with one unpaired electron and 87% of the atoms' spin on one N and one O, it has 1 O at 1.31 Å, 1 P at 1.68 Å and 1 Zr at 2.29 Å, where O had 1 P at 1.57 Å and 2 Zr at 2.18 to 2.29 Å (of which 1 Zr is now 3.01 Å away), and one P atom has moved 1.4 Å off its site. At a charge of +3, it has 1 O at 1.23 Å and 1 P at 1.74 Å, where O had 1 P at 1.57 Å and 2 Zr at 2.18 to 2.29 Å (of which 2 Zr are now 2.41 to 3.13 Å away), and lies 0.3 Å off the site, and one P atom has moved 1.4 Å off its site.", "At a charge of +1 it or the atoms near it can rearrange, but the best such structure that was found misses being stable by 0.56 eV where it comes nearest: it has 1 O at 1.52 Å, 1 P at 1.69 Å and 2 Zr at 2.34 Å, where O had 1 P at 1.57 Å and 2 Zr at 2.18 to 2.29 Å, and lies 0.5 Å off the site, and 2 O atoms have moved 0.8 to 1.0 Å towards the defect's site.", "These energies put the crystal 5 meV per atom above its competing phases of other formulas, which is within the functional's error, so it is taken as level with them, which narrows the chemical potentials' range or fixes them.", "At a charge of 0 the defect can capture an electron from the conduction-band bottom, which frees 3.96 eV. The energy that the atoms then give to phonons is too sensitive to the small forces that were left on the initial structure, so it isn't given, and nor is what follows from it. Any error in HSE06's gap passes into these energies. The electron is taken from its band's edge, though by this method it first traps itself in this crystal, by 0.94 eV, which would lower the zero-phonon line by as much.", "The closed shell at a charge of +1 came out unstable beside a stable open one, from whose structure it wasn't started. So a lower form or spin of it may have been missed, and its energy and levels aren't settled.", "These numbers aren't settled, and are only for information. With the Fermi level at the valence-band top, the formation energy came out at 1.56 eV at a charge of +1.", "N₂ and O₂ are taken as no richer than at 1000 K and 1 bar, and all else is at 0 K. With the Fermi level near enough to the valence-band top, or less than 1.37 eV below the conduction-band bottom, its energy is below zero, so it would form until it had pushed the Fermi level back.", "The size correction reaches 1.6 eV, so the energy at a charge of +3 is less sure. By this method, the last hole at a charge of +3 is bound hardly more deeply, if at all, than one that traps itself in the perfect crystal, which gains 1.15 eV with its self-interaction avoided. So it may belong or pass to the host, and that charge may not be stable. Only the nearest neighbours are listed, so longer bonds may be left out. HSE06 often makes so wide a gap too narrow, by a few tenths of an eV or, in the widest, by over 2 eV, so levels may lie further from one edge or both than is given, and one just inside the true gap may be missed. The edges' error also passes into the formation energies of charged states, and of those with a shallow or localised carrier.", "With two or more holes, this defect may have a lower structure than the search found, since the atoms around it can then bond or move in more ways than were tried. So the values that this is likeliest to change aren't given, and the others are for the structures that were found."]}, "run_times": {"this_property": ["Our DFT code, r²SCAN single point (24 atoms, 36 k-points): 18 s on 4 vCPUs (Intel Xeon).", "Our DFT code, HSE06 single point with band energies (24 atoms, 16 k-points, bands at 2 k-points): 95 s on 16 vCPUs (AMD EPYC).", "Our DFT code, r²SCAN single point with band energies (24 atoms, 64 k-points, bands at 4 k-points): 11 s on 16 vCPUs (AMD EPYC).", "Our DFT code, r²SCAN DFPT Γ-point phonons, permittivity and Born charges with their ground state (24 atoms, 36 k-points, further k-points of its own for the field's response): 63 s on 16 vCPUs (AMD EPYC).", "pydefect, finite-size charge corrections, 23 runs: 2 to 3 s each on 4 vCPUs, summing to 51 s.", "Our DFT code, r²SCAN single point, 6 runs (96 atoms, 1 k-point): from 23 s to 82 s (spin-polarised) on 4 vCPUs (Intel Xeon), summing to 5.0 min.", "Its runs, timed or not, include those on the perfect crystal, and any on an element, but not those behind its hull of competing phases."]}}